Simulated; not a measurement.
{"formula": "Ta2O3(TeO3)2", "space_group": "P2_1/c", "property": "point defect", "of": {"defect": "Ti on Ta's site", "site": ["Ta", "4e", 0.3671, 0.0042, 0.5986]}, "method": {"name": "r²SCAN supercell at one k-point, searched from several starting structures in PBEsol, relaxed in VASP, given its energies by single points in our DFT code, corrected for its size, and set against HSE06's band edges", "program": "VASP 6.6.1 for the supercells' structures, with our DFT code for their energies, our DFT code for the band edges and the permittivity, and pydefect 0.10.1 for the correction", "known_error": "Twenty-four acceptors' levels were 0.26 eV from measured ones on average, and mostly too deep, and localised holes were up to 0.8 eV too deep; formation energies were 0.5 eV off for Schottky and Frenkel pairs, nearly all in halides, and a like calculation of neutral oxygen vacancies was 0.8 eV off. All those tests but the oxygen vacancies' had VASP's energies for the supercells, and not our DFT code's. The cells weren't relaxed again in our DFT code, which would usually change the energies only slightly. A capture's relaxation and emission peak are more sensitive to that."}, "notes": ["The remaining notes are on the crystal's structure and ground state.", "In a wide-gap oxide of Ti, V, Nb, Ta, Mo or W, the gap in r²SCAN is typically 0 to 15% below the measured edge of absorption, by our tests."], "caution": "Some of these results are doubtful; see the notes after them.", "structure": {"cell": {"a": 7.155, "b": 7.557, "c": 14.731, "beta": 102.78}, "sites": [["Ta", "4e", 0.0538, 0.2011, 0.9329], ["Ta", "4e", 0.3671, 0.0042, 0.5986], ["Te", "4e", 0.1292, 0.6367, 0.8162], ["Te", "4e", 0.461, 0.064, 0.8338], ["O", "2a", 0, 0, 0], ["O", "2d", 0.5, 0, 0.5], ["O", "4e", 0.0946, 0.5923, 0.6886], ["O", "4e", 0.1142, 0.0977, 0.3531], ["O", "4e", 0.1751, 0.6705, 0.0526], ["O", "4e", 0.2076, 0.196, 0.5439], ["O", "4e", 0.2771, 0.0487, 0.7202], ["O", "4e", 0.2845, 0.065, 0.9104], ["O", "4e", 0.3986, 0.657, 0.8327], ["O", "4e", 0.4803, 0.1914, 0.3284]], "relaxed_in": "r²SCAN", "starting_structure": "a measured one from the Crystallography Open Database"}, "values": {"host_band_gap_eV": 4.67, "stable_charges": null, "transition_levels": [{"charges": "+2/+1", "above_valence_band_eV": null, "below_conduction_band_eV": null}, {"charges": "+1/0", "above_valence_band_eV": null, "below_conduction_band_eV": null}, {"charges": "0/-1", "above_valence_band_eV": 1.04, "below_conduction_band_eV": 3.63, "kind": "hole localised at the defect"}, {"charges": "-1/-2", "above_valence_band_eV": 4.47, "below_conduction_band_eV": 0.2}], "formation_energy_with_fermi_level_at_valence_band_top_eV": {"+2": -0.13, "+1": null, "0": 1.82, "-1": 2.86, "-2": 7.34}, "formation_energy_with_fermi_level_in_mid_gap_eV": 0.53, "growth_for_these_energies": {"favours_the_defect": "most", "chemical_potentials_from_elements_at_0_K_eV": {"Ti": -7.78, "Ta": -8.13}, "in_equilibrium_with": ["O₂ gas at 1000 K and 1 bar", "solid TiO₂ from the Materials Project", "solid TiTe₃O₈ from the Materials Project"]}, "unpaired_electrons": {"+2": 1, "+1": null, "0": 1, "-1": 0, "-2": 1}, "capture_of_a_carrier": {"charge_before": 0, "captures": "electron", "zero_phonon_line_eV": 3.63, "relaxation_energy_eV": 1.32, "mean_phonon_energy_meV": 60, "huang_rhys_factor": null, "classical_barrier_to_nonradiative_capture_eV": 1.01, "emission_peak_if_radiative_eV": 2.31, "emission_width_at_300_K_eV": 0.73}}, "ground_state": {"method": "r²SCAN", "program": "our DFT code", "energy_above_hull_meV_per_atom": 0, "magnetic_order": "none"}, "notes_on_the_results": {"notes": ["Charges from +3 to −2 were calculated, in a supercell of 104 atoms whose images lie 10.4 Å apart. There, at one mean-value k-point, away from Γ, VASP relaxed 20 defect structures with PBEsol, and then, with r²SCAN, the best at each charge that the defect held. A relaxation stops, often at its first step in the second functional, once it is predicted to gain under 4 meV more in the first or 8 meV in the second, and that gain is counted. One that runs out of steps may have up to 50 meV left. The size correction (after Kumagai and Oba) uses a static permittivity of 20 to 27 by axis. Of two sites it is on the one that is lowest at a charge of −1, by 0.17 eV in PBEsol. Its other charges were started only there, and on another site its levels may differ.", "Aligned by the mean electrostatic potential, HSE06's valence-band top lies 0.61 eV below r²SCAN's, and its conduction-band bottom 0.32 eV above r²SCAN's, whose gap is 3.74 eV with the supercell's settings. These values leave out spin–orbit coupling, which narrows the ground state's gap by 0.10 eV. Unless it is said below, a deep level stays put while those edges move, so its depth changes by that edge's shift.", "The formation energies and levels are from single points in our DFT code with r²SCAN, at the same k-point, on the structures that VASP relaxed: the perfect cell's and the defect's at charges of +3, +2, +1, 0, −1 and −2, and also as the trapped hole distorts it. The elements' energies are our DFT code's too, as the chemical potentials are. The structures, the spins, the orbitals that decide which states count and the relaxation that follows a capture are VASP's. So are r²SCAN's own gap and band edges above, and the energy by which the perfect crystal traps a carrier, which therefore compares only roughly with the energies here.", "At the level (0/−1) the hole is localised on a pair of O that were 2.70 Å apart. Its energy is taken from the orbital that it empties, in the distorted cell with that orbital filled, since r²SCAN would spread it out, and moves with the valence-band top from r²SCAN to HSE06.", "At a charge of −1, it has 6 O at 1.88 to 2.15 Å, where Ta had 6 O at 1.90 to 2.10 Å. At a charge of −2, with one unpaired electron and 52% of the atoms' spin on one Ti, it has 6 O at 1.91 to 2.17 Å, where Ta had 6 O at 1.90 to 2.10 Å. At a charge of +2, with one unpaired electron and 86% of the atoms' spin on two O, it has 6 O at 1.79 to 2.16 Å, where Ta had 6 O at 1.90 to 2.10 Å, and lies 0.5 Å off the site, and 2 O atoms have moved 0.7 to 0.8 Å off their sites, and two O have formed a bond of 1.35 Å. At a charge of 0 the defect has the localised hole. It is shared by two O, which close from 2.70 to 2.30 Å and hold 46% and 35% of its orbital.", "At a charge of 0 the defect can capture an electron from the conduction-band bottom, which frees 3.63 eV. The atoms then move, by 6.3 amu^½ Å in mass-weighted distance, and give 1.32 eV to phonons, so the emission peaks at 2.31 eV. Of that relaxation, 0.29 eV is the correction for the cell's size, mostly for the ions' polarisation beyond it. The motion and its forces are only those within the cell. By the forces that set off that motion, the phonons' mean energy is 60 meV, and so the Huang–Rhys factor is 22. That makes the band 0.66 eV wide at half its height in the cold, and 0.73 eV at 300 K. The two states' parabolas cross 1.0 eV up, which is the classical barrier to capture without light. Any error in HSE06's gap passes into these energies. Stiff modes rule the phonons' mean energy, and far softer ones the atoms' motion, so that Huang–Rhys factor can't be trusted. This isn't the light of a transition within Ti's own d or f shells, which wasn't calculated. The electron is taken from its band's edge, though by this method it first traps itself in this crystal, by 0.43 eV, which would lower the zero-phonon line by as much. In our tests in GaN, this method's emission peaks were 0.15 to 0.9 eV too low.", "Where Ti has a partly filled d or f shell, its levels are less sure, since r²SCAN misplaces such a shell. At a charge of +3 a state with two unpaired electrons lay lowest in PBEsol, but had some of its charge in a band. So the one that was kept, with no unpaired electrons, may be an excited state, and that charge more stable than it seems. That near the conduction-band bottom, and at so high a charge, (−1/−2) may not lie in the gap at all, given the error of the correction for the cell's size.", "The closed shell at a charge of +1 came out unstable beside a stable open one, from whose structure it wasn't started. So a lower form or spin of it may have been missed, and its energy and levels aren't settled. By this method a hole also traps itself in the perfect crystal, by 0.71 eV, so no more than the rest of its depth binds it to the defect.", "These numbers aren't settled, and are only for information. Counted from the valence-band top, the runs put the level (+2/0) at 0.98 eV.", "O₂ is taken as no richer than at 1000 K and 1 bar, and all else is at 0 K. With the Fermi level near enough to the valence-band top, or less than 1.81 eV below the conduction-band bottom, its energy is below zero, so it would form until it had pushed the Fermi level back.", "The level (−1/−2) lies inside r²SCAN's own conduction band, and would leave the gap if it moved with that edge to HSE06's. By this method, the last electron at a charge of −2 is bound hardly more deeply, if at all, than one that traps itself in the perfect crystal, which gains 0.43 eV with its self-interaction avoided. So it may belong or pass to the host, and that charge may not be stable. Its structure at a charge of +1 isn't described here, and may differ by bonds that are broken or made. Each charge's spin was chosen at a k-point that splits degenerate levels, and in PBEsol unless another came close there, so a higher one may be the true one. Only the nearest neighbours are listed, so longer bonds may be left out. In such a compound of Ta, HSE06's gap may be too wide as well as too narrow, and the levels' depths err with it. The edges' error also passes into the formation energies of charged states, and of those with a shallow or localised carrier.", "With two or more holes, this defect may have a lower structure than the search found, since two O atoms can then bond, and not every pair was tried. So the values that this is likeliest to change aren't given, and the others are for the structures that were found."]}, "run_times": {"this_property": ["Our DFT code, r²SCAN single point (52 atoms, 18 k-points): 15 s on 16 vCPUs (Intel Xeon).", "Our DFT code, HSE06 single point with band energies (52 atoms, 8 k-points, bands at 2 k-points): 2.1 min on 32 vCPUs (AMD EPYC).", "Our DFT code, r²SCAN single point with band energies (52 atoms, 24 k-points, bands at 4 k-points): 11 s on 16 vCPUs (AMD EPYC).", "Our DFT code, r²SCAN DFPT Γ-point phonons, permittivity and Born charges with their ground state (52 atoms, 18 k-points, further k-points of its own for the field's response): 2.8 min on 16 vCPUs (AMD EPYC).", "pydefect, finite-size charge corrections, 35 runs: 1 to 4 s each on 4 vCPUs (AMD EPYC), summing to 70 s.", "Our DFT code, r²SCAN single point, 8 runs (104 atoms, 1 k-point): from 55 s (charged cell) to 2.3 min (spin-polarised, charged cell) on 4 vCPUs (Intel Xeon), summing to 12 min.", "Our DFT code, r²SCAN single point with band energies (52 atoms, 24 k-points, bands at 12 k-points): 2.9 min on 4 vCPUs (Intel Xeon).", "Its runs, timed or not, include those on the perfect crystal, and any on an element, but not those behind its hull of competing phases."]}}